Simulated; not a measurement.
{"formula": "CaWO4", "space_group": "I4_1/a", "property": "Seebeck coefficient against doping and temperature", "of": {"carriers": "holes"}, "method": {"name": "Boltzmann equation at a constant relaxation time, on HSE06's bands with spin–orbit coupling, as our own script fitted them to its levels and r²SCAN's", "program": "The DFT code and BoltzTraP2 26.3.1", "known_error": "In our only tests with gaps over 1 eV in r²SCAN, on three oxides and TiCoSb, whose gaps reach 2.2 eV, it fell short of all 14 measured coefficients, typically by a third."}, "notes": ["BoltzTraP2 interpolated the bands from 63 k-points that symmetry leaves distinct, and misses further points near the edges by about 2 meV.", "Each mass is that of one parabolic band with as many holes and the same conductivity or Seebeck coefficient.", "The values without an axis are for grains of all orientations side by side.", "While one sign of carrier conducts, the coefficient depends on how the relaxation time changes with energy, and not on its length. The second set of values has scattering in proportion to the density of states, which in doped crystals missed measurements by more, nearly always falling short, and sometimes had the wrong sign.", "Doping only moves the Fermi level in the static crystal's bands, which is crude at 10²¹ per cm³. Phonon drag and polarons are left out, and whether the crystal can be so doped or so heated isn't calculated.", "The remaining notes are on the crystal's structure and ground state.", "In a wide-gap oxide of Ti, V, Nb, Ta, Mo or W, the gap in r²SCAN is typically 0 to 15% below the measured edge of absorption, by our tests."], "caution": "Some of these results are doubtful; see the notes after them.", "structure": {"origin_choice": 2, "cell": {"a": 5.241, "c": 11.345}, "sites": [["Ca", "4a", 0, 0.25, 0.125], ["W", "4b", 0, 0.25, 0.625], ["O", "16f", 0.1539, 0.0086, 0.7109]], "relaxed_in": "r²SCAN", "starting_structure": "a measured one from the Crystallography Open Database"}, "values": {"net_doping_per_cm3": [1e+18, 1e+19, 1e+20, 1e+21], "seebeck_coefficient_microvolt_per_K": {"300 K": [697, 500, 311, 159], "600 K": [808, 610, 413, 222], "900 K": [849, 651, 453, 256]}, "seebeck_coefficient_with_scattering_by_density_of_states_microvolt_per_K": {"300 K": [575, 378, 190, 73], "600 K": [716, 518, 323, 152], "900 K": [784, 586, 389, 200]}, "seebeck_coefficient_by_axis_microvolt_per_K": {"a": {"300 K": [700, 502, 313, 160], "600 K": [808, 610, 412, 221], "900 K": [846, 647, 449, 252]}, "c": {"300 K": [664, 467, 280, 151], "600 K": [813, 616, 420, 238], "900 K": [891, 694, 496, 305]}}, "conductivity_over_relaxation_time_1e18_per_ohm_m_s": {"300 K": [0.0086, 0.085, 0.83, 7.2], "600 K": [0.0065, 0.065, 0.65, 6.1], "900 K": [0.0052, 0.052, 0.52, 5.0]}, "conductivity_over_relaxation_time_by_axis_1e18_per_ohm_m_s": {"a": {"300 K": [0.012, 0.12, 1.2, 10], "600 K": [0.0091, 0.091, 0.91, 8.6], "900 K": [0.0073, 0.073, 0.72, 6.9]}, "c": {"300 K": [0.0019, 0.019, 0.17, 1.3], "600 K": [0.0013, 0.013, 0.12, 1.1], "900 K": [0.0011, 0.011, 0.11, 1.1]}}, "fermi_level_below_the_valence_band_top_eV": {"300 K": [-0.13, -0.07, -0.01, 0.07], "600 K": [-0.35, -0.23, -0.11, 0.02], "900 K": [-0.59, -0.41, -0.23, -0.04]}, "conductivity_mass_in_electron_masses": {"300 K": [3.3, 3.3, 3.4, 3.9], "600 K": [4.3, 4.3, 4.4, 4.6], "900 K": [5.4, 5.4, 5.4, 5.7]}, "seebeck_mass_in_electron_masses": {"300 K": [4.8, 4.9, 5.2, 6.7], "600 K": [5.7, 5.7, 5.8, 5.8], "900 K": [5.2, 5.2, 5.2, 5.1]}, "highest_power_factor_over_relaxation_time_1e10_W_per_m_K2_s": {"300 K": 18, "600 K": 30, "900 K": 33}, "doping_at_that_power_factor_per_cm3": {"300 K": 1e+21, "600 K": 1e+21, "900 K": 1e+21}, "seebeck_coefficient_at_that_power_factor_microvolt_per_K": {"300 K": 159, "600 K": 222, "900 K": 256}, "gap_of_these_bands_eV": 5.67}, "ground_state": {"method": "r²SCAN", "program": "dft", "energy_above_hull_meV_per_atom": 0, "magnetic_order": "none"}, "notes_on_the_results": {"notes": ["The bands are r²SCAN's, corrected by a fit to HSE06's own levels at 40 k-points. Near the edges the fit misses a point that is left out of it by about 1 meV, on average.", "The bands have a gap of 5.67 eV, against a gap of 4.56 eV in r²SCAN with spin–orbit coupling.", "Within 0.3 eV of their top, the valence bands have maxima at Γ (one valley), at Γ (one valley, 0.06 eV lower) and at a point near k = (0, 0, 0.45) (2 valleys, 0.25 eV lower). Here k is in the reciprocal axes of the conventional cell. Valleys with a barrier of under 15 meV between them count as one.", "The highest power factor is sought among the dopings of 10¹⁷ to 10²¹ per cm³ that give the coefficient the carriers' own sign, and leave the Fermi level within 0.5 eV of the gap. At 300, 600 and 900 K it is still rising at one of those limits.", "The remaining notes are on the crystal's structure and ground state.", "An estimate puts this formula's other structure higher. It rests on a stored DFT result in the DFT code's r²SCAN+rVV10, shifted by a fit to the scale of the DFT code's r²SCAN. Only the shift depends on a structure that a learned potential relaxed."]}, "run_times": {"this_property": ["r²SCAN+SOC single point with band energies, 3 runs (12 atoms, 75 k-points): from 10 s (bands at 8 k-points) to 40 s (bands at 39 k-points) on 16 vCPUs (Intel Xeon), summing to 88 s.", "Gaussian-process model of a hybrid's correction to the bands, 3 runs: 1 to 3 s each on 4 vCPUs (AMD EPYC), summing to 5 s.", "HSE06+SOC single point with band energies, 2 runs (12 atoms, 32 k-points, light settings): 4.3 min (bands at 18 k-points) and 6.4 min (bands at 14 k-points) on 16 vCPUs (Intel Xeon).", "BoltzTraP2, band interpolation and Boltzmann transport (12 atoms, 11 bands, 63 irreducible k-points): 10 s on 4 vCPUs (AMD EPYC).", "BoltzTraP2, band interpolation and search for valleys (12 atoms, 11 bands, 63 irreducible k-points): 4 s on 4 vCPUs (AMD EPYC).", "Together these used 3.3 vCPU-hours."]}}